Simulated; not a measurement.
{"formula": "Ge4SeS3", "space_group": "P-1", "property": "point defect", "of": {"defect": "Se vacancy"}, "method": {"name": "HSE06 supercell at one k-point, with the atoms relaxed from where r²SCAN+rVV10 left them after a search in PBEsol, and corrected for its size, with r²SCAN+rVV10's changes of energy in a larger supercell of 144 atoms", "program": "VASP 6.6.1, with our DFT code for the band gap and the permittivities, and pydefect 0.10.1 for the correction", "known_error": "Seven anion vacancies' levels were 0.5 eV from measured ones on average; those tests had no larger supercell and no relaxation in the hybrid."}, "notes": ["Charges from +2 to −2 were calculated, in a supercell of 64 atoms whose images lie 11.5 Å apart. There, at one mean-value k-point, away from Γ, VASP relaxed 14 defect structures with PBEsol, and then, with r²SCAN+rVV10, the best at each charge that the defect held. A relaxation stops, often at its first step in the second functional, once it is predicted to gain under 4 meV more in the first or 8 meV in the second, and that gain is counted. One that runs out of steps may have up to 50 meV left. The size correction (after Kumagai and Oba) uses a static permittivity of 17 to 21 by axis.", "Only the nearest neighbours are listed, so longer bonds may be left out.", "The remaining notes are on the crystal's structure and ground state.", "The gap in r²SCAN+rVV10 is typically 20 to 30% too narrow, by our tests."], "caution": "Some of these results are doubtful; see the notes after them.", "values": {"host_band_gap_eV": 1.64, "stable_charges": [2, 0, -1, -2], "transition_levels": [{"charges": "+2/0", "above_valence_band_eV": 0.56, "below_conduction_band_eV": 1.08}, {"charges": "0/-1", "above_valence_band_eV": 1.09, "below_conduction_band_eV": 0.56}, {"charges": "-1/-2", "above_valence_band_eV": 1.1, "below_conduction_band_eV": 0.54}]}, "structure": {"cell": {"a": 5.772, "b": 5.772, "c": 11.264, "alpha": 101.97, "beta": 101.65, "gamma": 101.43}, "sites": [["Ge", "2i", 0.114, 0.2517, 0.117], ["Ge", "2i", 0.2436, 0.624, 0.6295], ["Ge", "2i", 0.2426, 0.8628, 0.3712], ["Ge", "2i", 0.3783, 0.2492, 0.8776], ["Se", "2i", 0.2989, 0.2984, 0.3498], ["S", "2i", 0.194, 0.2135, 0.6569], ["S", "2i", 0.2077, 0.6945, 0.1495], ["S", "2i", 0.2967, 0.8087, 0.8512]], "relaxed_in": "r²SCAN+rVV10", "starting_structure": "an ordered model of a disordered alloy, made by putting other elements into a structure from the Materials Project or the Crystallography Open Database and relaxing it with the learned potential PET-OMat"}, "ground_state": {"method": "r²SCAN+rVV10", "program": "our DFT code", "energy_above_hull_meV_per_atom": 27, "magnetic_order": "none"}, "notes_on_the_results": {"notes": ["VASP then relaxed the perfect cell and five of the defect's structures in HSE06, on the same lattice but without dispersion forces. The perfect cell's atoms moved by up to 0.02 Å, which gained 0.02 eV, and the defect's structures were given the same moves beforehand. The valence-band top is the perfect cell's highest level, moved by r²SCAN's step from its k-point to the true top. The gap of 1.64 eV is HSE06's by our DFT code on r²SCAN's structure, plus the 0.01 eV by which relaxing widened it at the cell's k-point.", "With r²SCAN+rVV10, VASP also relaxed the states that are stable or nearly so in a larger supercell, of 144 atoms whose images lie 15.3 Å apart, and corrected them likewise. That changed their energies by −0.05 eV at +2, −0.04 eV at +1, −0.08 eV at 0, −0.05 eV at −1 and 0.00 eV at −2. HSE06 wasn't run in that cell, and its energies at those charges are given the same changes.", "As the Fermi level rises through the gap, the defect's charge goes from +2 to 0, then −1, then −2. (+2/0) lies 0.56 eV above the valence-band top and 1.08 eV below the conduction-band bottom. It takes more than one electron at once (negative U), and there the charge +1 lies 0.14 eV higher. (0/−1) lies 1.09 eV above the valence-band top and 0.56 eV below the conduction-band bottom. (−1/−2) lies 1.10 eV above the valence-band top and 0.54 eV below the conduction-band bottom.", "Counting from the valence-band top, the study from r²SCAN+rVV10's energies, in HSE06's gap of 1.63 eV on r²SCAN's structure, has (+2/0) at 0.43 eV; (0/−1) at 1.05 eV; (−1/−2) at 1.09 eV.", "At a charge of +2, its 3 nearest Ge (at first 2.54 Å away) move by 0.4 to 0.7 Å outwards. At a charge of 0, its 3 nearest Ge (at first 2.54 Å away) move about 0.4 Å inwards. At a charge of −1, with one unpaired electron and 42% of the atoms' spin on one Ge, one Ge atom nearby moves 1.8 Å towards the site, and then has 1 S at 2.46 Å and 2 Ge at 2.56 to 2.69 Å. At a charge of −2, one Ge atom nearby moves 1.8 Å towards the site, and then has 1 S at 2.57 Å and 2 Ge at 2.58 to 2.61 Å.", "The defect's own relaxation in HSE06 gained 0.02 eV at +2, 0.02 eV at +1, 0.01 eV at 0, 0.03 eV at −1 and 0.02 eV at −2.", "The following capture's numbers are only for information, and aren't settled, since one of its two states isn't counted as stable. At a charge of +2 the defect can capture an electron from the conduction-band bottom, which frees 0.94 eV. The atoms then move, by 7.8 amu^½ Å in mass-weighted distance, and give 0.38 eV to phonons, so the emission peaks at 0.56 eV. Of that relaxation, 0.04 eV is the correction for the cell's size, mostly for the ions' polarisation beyond it. The motion and its forces are only those within the cell. By the forces that set off that motion, the phonons' mean energy is 12 meV, and so the Huang–Rhys factor is 33. That makes the band 0.16 eV wide at half its height in the cold, and 0.33 eV at 300 K. The two states' parabolas cross 0.20 eV up, which is the classical barrier to capture without light. Any error in HSE06's gap passes into these energies. This capture is at the level (+2/+1), 0.70 eV above the valence-band top and 0.94 eV below the conduction-band bottom. That isn't among the levels above, since the state at a charge of +1 misses being stable by 0.14 eV where it comes nearest. In that state, with one unpaired electron and 63% of the atoms' spin on two Ge, its 3 nearest Ge (at first 2.54 Å away) move by up to 0.7 Å outwards and 0.2 Å inwards.", "The charge −1 is stable by only 0.01 eV, which is within this method's error, so it may not be stable at all."]}, "run_times": {"this_property": ["Our DFT code, r²SCAN single point, 2 runs (16 atoms): 17 s (32 k-points) and 72 s (120 k-points) on 4 vCPUs (Intel Xeon).", "Our DFT code, r²SCAN single point with band energies (16 atoms, 32 k-points, bands at 139 k-points): 3 s on one H100 GPU.", "Our DFT code, r²SCAN single point with band energies, 3 runs (16 atoms): from 23 s (32 k-points, bands at 15 k-points) to 30 s (64 k-points, bands at 4 k-points) on 4 vCPUs (Intel Xeon), summing to 81 s.", "Our DFT code, HSE06 single point with band energies (16 atoms, 60 k-points, bands at 6 k-points): 4.5 min on 32 vCPUs (AMD EPYC).", "Our DFT code, r²SCAN DFPT Γ-point phonons, permittivity and Born charges with their ground state (16 atoms, 84 k-points, further k-points of its own for the field's response): 2.9 min on 16 vCPUs (AMD EPYC).", "pydefect, finite-size charge corrections, 24 runs: 2 to 4 s each on 4 vCPUs, summing to 55 s.", "Its runs, timed or not, include those on the perfect crystal, and the semilocal search for the defect's structures."]}}